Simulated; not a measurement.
{"formula": "YAgF4", "space_group": "Cmmm", "property": "refractive index and optical absorption", "method": {"name": "r²SCAN by independent particles, moved to HSE06's gap, without excitons, local fields, phonons or spin–orbit coupling", "program": "dft", "known_error": "In our tests on 54 crystals with direct gaps over 1.2 eV, it missed the refractive index measured below the gap by 3% on average, while Abbe numbers were about a quarter too high, and absorption near the edge was often only half the measured."}, "notes": ["The onsets rest on HSE06's gap, which is too narrow in such halides, and leave out excitons, which lower a real edge and so take back part of that error. In our tests on five, that gap lay from 1.5 eV under the measured edge of absorption to 0.3 above it.", "The remaining notes are on the crystal's structure and ground state.", "r²SCAN puts Cu's and Ag's filled d levels too high, so such a compound's gap is typically 1 to 2 eV too narrow, and can close."], "caution": "The crystal's structure or ground state is in some doubt; see the notes after the results.", "structure": {"cell": {"a": 7.475, "b": 7.699, "c": 3.585}, "sites": [["Ag", "2a", 0, 0, 0], ["Y", "2c", 0.5, 0, 0.5], ["F", "4h", 0.2151, 0, 0.5], ["F", "4i", 0, 0.329, 0]], "relaxed_in": "r²SCAN", "starting_structure": "a calculated one from the Alexandria database"}, "values": {"refractive_index_at_long_wavelengths": 1.5, "electronic_permittivity": 2.25, "refractive_index_at_589_nm": 1.51, "refractive_index_at_589_nm_by_polarisation": {"along a": 1.53, "along b": 1.48, "along c": 1.52}, "birefringence_at_long_wavelengths": 0.049, "birefringence_at_589_nm": 0.051, "abbe_number": 67, "onset_of_direct_absorption_at_1_per_μm_eV": 5.36, "onset_above_band_gap_eV": 1.05, "onset_of_direct_absorption_at_10_per_μm_eV": 7.73, "direct_absorption_at_589_nm_per_μm": 0, "efficiency_of_an_ideal_solar_cell_0.5_μm_thick_by_direct_absorption_percent": 0.0}, "ground_state": {"method": "r²SCAN", "program": "dft", "energy_above_hull_meV_per_atom": 161, "magnetic_order": "none"}, "notes_on_the_results": {"notes": ["Every transition is moved up by 1.53 eV, which makes the least direct gap 4.38 eV, as in HSE06. The band gap in HSE06 is 4.30 eV, and without phonons nothing is absorbed between the two.", "The transition across r²SCAN's least direct gap, at Γ, is forbidden or nearly so: its Kane energy 2|p|²/m is under 0.01 eV. No transition at that point up to 3.0 eV higher has a mean Kane energy of 1 eV.", "Direct absorption that is under 1 per μm, but can still matter in a thick piece, begins at the least direct gap of 4.38 eV.", "Some polarisation reaches 1 per μm at 5.16 eV, and each has done so by 5.92 eV. But they don't all reach it at once until 6.90 eV. By axis, it is first reached at 5.16 eV along a, 5.51 eV along b and 5.92 eV along c.", "Up to 11 eV, the mean ε₂, smoothed by 0.1 eV, has peaks of 0.89 at 7.8 eV and 1.5 at 9.3 eV.", "The remaining notes are on the crystal's structure and ground state.", "The crystal lies 161 meV per atom above another structure of this formula, one built by analogy with a form of KGdF₄, in space group Pnma."]}, "run_times": {"this_property": ["HSE06 single point with band energies (6 atoms, 105 k-points, bands at 5 k-points): 9 s on 16 vCPUs (Intel Xeon).", "r²SCAN single point with independent-particle optics (6 atoms, 168 k-points, 84-point k-mesh for the optics, 56 bands, k·p interpolation between the k-points): 41 s on 4 vCPUs (Intel Xeon).", "r²SCAN single point with independent-particle optics (6 atoms, 168 k-points, 1 k-point for the optics, 16 empty bands): 13 s on 4 vCPUs (Intel Xeon).", "Together these used 6.0 vCPU-minutes."]}}